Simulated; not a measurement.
{"material": "amorphous B₀.₆Ga₀.₄O₁.₅ on monolayer MoS₂", "family": "amorphous insulators on monolayer channels", "design": {"channel": "MoS2", "host": "B", "guest": "Ga", "share": 0.4, "nitrogen": 0}, "what": "one periodic stack of amorphous B₀.₆Ga₀.₄O₁.₅ and monolayer MoS₂, with two interfaces", "formula": "Ga23Mo12B35H8O91S24", "method": "A stack is periodic, with one perfect trigonal prismatic sheet of 12 formula units between the two faces of a film of the insulator. The film was melted and quenched alone by the learned potential PET-MAD, with every mass set to 25 u, and four hydrogens on each face, which extra anions balance (two H₂O in an oxide). Restraints kept it within 21 Å, the anions apart, and each hydrogen on an anion near its face. That potential, with D3's dispersion, laid the sheet on the film and set the stack's height. Then r²SCAN+rVV10 relaxed its atoms for up to about eight steps at Γ, and r²SCAN at one other k-point lined up the sheet and the film's middle by the potentials at their atoms. The insulator's edges are medians over 6 cells of the glass alone, which PET-MAD quenched and r²SCAN relaxed. They are from PBE0 with 1/ε∞ of exact exchange, in one snapshot of PET-MAD's zero-point and 300 K vibrations. The sheet is cut from the 2H crystal, as r²SCAN+rVV10 relaxes that. Its edges are the free sheet's in HSE06, each moved as spin–orbit coupling moves r²SCAN's. The code is our DFT code, but for the crystal, the spin–orbit shifts and the glass's ε∞, which are VASP's.", "check_against_measurements": {"summary": "This method failed its check, against 20 barriers for holes by photoemission on MoS₂ and WS₂ of one or more layers. A change of insulator was 1.31 eV off (root mean square), where 0.5 was allowed and predicting no change gives 1.28. The values were 1.0 eV off, and the worst, one each of TiO₂ and ZnO, 2.5 eV. Three changes of channel on silica were 0.95 eV off, against 0.57. Six conduction edges by internal photoemission were from 0.4 eV too low to 1.4 eV too high. These figures are from before hydrogen was tethered to the anions in the melt. The channel's gap, which the barrier for electrons subtracts, is unchecked, as are the density, the permittivity and the bonds.", "properties": {}}, "caveats": ["The barriers rest on the dipoles of the film's faces, which the potential and the assumed amount of hydrogen set, and the standard errors leave that out. The potential feels no long-range field, and nothing keeps a film unpolarised. So a stack's barriers are for the film's middle, between faces whose own can differ by 2 eV. An insulator that is grown on a sheet may meet it quite differently, and its screening of the sheet's gap isn't included.", "A stack has a gap if r²SCAN gives it over 0.3 eV at its one k-point. The others are averaged in, and the mean is unsound if they are the majority.", "By our own rule, a cell is partly crystallised if its cations' strongest Bragg peak is over half a perfect crystal's. Glassy ones have 0.15 to 0.4 of it, and some lie between.", "The hybrid's gaps of these glasses can miss those of real films by about 2 eV either way. Silica's is 9.9 eV against a measured 8.9 (Afanas'ev and Stesmans, 2000).", "The quick quench leaves defects in some films, such as molecules of water, or silicon with under four anions."], "this_stack": {"electron_barrier_ev": 1.201, "hole_barrier_ev": 4.055, "r2scan_gap_at_one_k_point_ev": 2.132}, "mean_of_all_stacks": {"electron_barrier_ev": 1.578, "hole_barrier_ev": 3.681, "percent_with_a_gap": 100.0}, "partly_crystallised": false, "strongest_bragg_peak_of_the_cations": 0.145, "closest_pair_across_without_hydrogen": {"atoms": "S–B", "angstrom": 2.96}, "hydrogens_on_no_anion": 0, "oxygens_with_two_or_more_hydrogens": 2, "quench_ps": 15.3, "structure_from_learned_potential": {"lattice_angstrom": [[11.0, 0.0, 0.0], [-5.5, 9.526, 0.0], [0.0, 0.0, 26.564]], "sites_fractional": [["Mo", 0.17, 0.6715, 0.0451], ["S", 0.8368, 0.3404, 0.9874], ["S", 0.8365, 0.3388, 0.1039], ["Mo", 0.3365, 0.0039, 0.0448], ["S", 0.0031, 0.6711, 0.9867], ["S", 0.0037, 0.672, 0.1039], ["Mo", 0.1697, 0.1711, 0.0443], ["S", 0.8356, 0.8389, 0.9873], ["S", 0.836, 0.8383, 0.1038], ["Mo", 0.3363, 0.5049, 0.0446], ["S", 0.0019, 0.1714, 0.9864], ["S", 0.0038, 0.172, 0.1033], ["Mo", 0.503, 0.838, 0.0452], ["S", 0.1693, 0.5052, 0.9863], ["S", 0.1699, 0.505, 0.1035], ["Mo", 0.5035, 0.338, 0.0443], ["S", 0.1697, 0.0036, 0.9863], ["S", 0.1704, 0.0054, 0.1032], ["Mo", 0.6692, 0.6714, 0.0453], ["S", 0.3365, 0.3381, 0.9857], ["S", 0.3369, 0.338, 0.1022], ["Mo", 0.8356, 0.005, 0.0453], ["S", 0.5036, 0.6722, 0.9865], ["S", 0.5024, 0.6711, 0.1036], ["Mo", 0.67, 0.1714, 0.0451], ["S", 0.3367, 0.8376, 0.9866], ["S", 0.3365, 0.8382, 0.1035], ["Mo", 0.8367, 0.5057, 0.0455], ["S", 0.5035, 0.1705, 0.9862], ["S", 0.5025, 0.1714, 0.1033], ["Mo", 0.0029, 0.8377, 0.0452], ["S", 0.6712, 0.5061, 0.9865], ["S", 0.6686, 0.5045, 0.1035], ["Mo", 0.0032, 0.3389, 0.0451], ["S", 0.6696, 0.0047, 0.9866], ["S", 0.6694, 0.0047, 0.1038], ["O", 0.142, 0.4065, 0.69], ["B", 0.8401, 0.0656, 0.3782], ["B", 0.3626, 0.6408, 0.256], ["B", 0.7029, 0.0356, 0.6098], ["B", 0.2747, 0.5093, 0.4292], ["B", 0.2328, 0.4719, 0.7337], ["O", 0.6065, 0.9602, 0.8191], ["B", 0.1834, 0.1035, 0.4707], ["O", 0.7238, 0.9795, 0.7408], ["Ga", 0.5063, 0.2284, 0.7195], ["O", 0.451, 0.6163, 0.2848], ["O", 0.7179, 0.0698, 0.3793], ["Ga", 0.7877, 0.89, 0.6972], ["Ga", 0.7341, 0.4626, 0.7988], ["O", 0.843, 0.107, 0.5886], ["Ga", 0.2123, 0.2665, 0.5605], ["O", 0.9797, 0.6396, 0.4251], ["Ga", 0.9058, 0.8315, 0.8037], ["O", 0.778, 0.4324, 0.8604], ["O", 0.0545, 0.6652, 0.6752], ["O", 0.3183, 0.1464, 0.4573], ["O", 0.8917, 0.7761, 0.8769], ["O", 0.7691, 0.5651, 0.3785], ["O", 0.3223, 0.5048, 0.8436], ["B", 0.9328, 0.9153, 0.4641], ["Ga", 0.5833, 0.0576, 0.5157], ["B", 0.0732, 0.0525, 0.6451], ["O", 0.1073, 0.1341, 0.2819], ["O", 0.0501, 0.2815, 0.3334], ["O", 0.1177, 0.3253, 0.6079], ["O", 0.3767, 0.2414, 0.572], ["B", 0.2765, 0.7893, 0.2967], ["O", 0.8032, 0.922, 0.8175], ["O", 0.6298, 0.6617, 0.3635], ["O", 0.6126, 0.7119, 0.7019], ["O", 0.3256, 0.1147, 0.3476], ["O", 0.4486, 0.631, 0.6299], ["Ga", 0.898, 0.9654, 0.5741], ["O", 0.8018, 0.6163, 0.6832], ["O", 0.2978, 0.8657, 0.8221], ["Ga", 0.8231, 0.797, 0.3652], ["B", 0.0938, 0.2741, 0.3828], ["B", 0.378, 0.7665, 0.3945], ["O", 0.4789, 0.9568, 0.4633], ["O", 0.5162, 0.418, 0.3907], ["O", 0.7335, 0.7775, 0.5731], ["B", 0.7114, 0.9532, 0.7954], ["O", 0.1459, 0.9798, 0.6669], ["Ga", 0.0487, 0.5484, 0.7986], ["Ga", 0.1219, 0.0528, 0.3391], ["O", 0.7606, 0.1532, 0.4834], ["O", 0.2495, 0.8755, 0.4973], ["O", 0.9231, 0.8663, 0.7339], ["Ga", 0.2313, 0.7276, 0.7084], ["O", 0.5455, 0.3681, 0.5083], ["O", 0.6743, 0.9222, 0.6453], ["O", 0.0936, 0.0765, 0.5903], ["O", 0.1708, 0.6927, 0.3257], ["B", 0.922, 0.6034, 0.553], ["B", 0.238, 0.4073, 0.2258], ["O", 0.4618, 0.1653, 0.8199], ["O", 0.996, 0.4301, 0.8513], ["O", 0.5381, 0.1697, 0.5497], ["O", 0.1104, 0.337, 0.2493], ["O", 0.3112, 0.3427, 0.2126], ["B", 0.235, 0.0068, 0.7088], ["O", 0.316, 0.9304, 0.302], ["Ga", 0.9803, 0.7887, 0.6825], ["O", 0.7569, 0.5193, 0.4661], ["O", 0.8217, 0.6155, 0.5785], ["B", 0.7653, 0.2628, 0.4552], ["O", 0.2597, 0.2652, 0.8384], ["O", 0.0756, 0.9727, 0.4567], ["O", 0.9209, 0.9224, 0.6439], ["Ga", 0.5753, 0.9671, 0.6988], ["O", 0.3559, 0.4666, 0.5586], ["O", 0.8816, 0.4658, 0.7597], ["O", 0.6659, 0.1238, 0.6401], ["O", 0.8894, 0.9791, 0.5026], ["Ga", 0.2855, 0.1358, 0.8081], ["O", 0.8666, 0.9814, 0.3495], ["O", 0.5183, 0.0772, 0.3541], ["O", 0.1282, 0.9508, 0.8162], ["O", 0.2989, 0.1317, 0.7348], ["O", 0.0907, 0.1672, 0.6744], ["B", 0.7138, 0.6422, 0.581], ["B", 0.459, 0.6622, 0.6879], ["O", 0.0508, 0.7162, 0.8087], ["Ga", 0.0084, 0.4716, 0.4853], ["O", 0.8037, 0.7575, 0.286], ["O", 0.3269, 0.4896, 0.4731], ["B", 0.1486, 0.7409, 0.5095], ["Ga", 0.0989, 0.7497, 0.3758], ["O", 0.4689, 0.6955, 0.523], ["Ga", 0.6566, 0.5862, 0.7295], ["O", 0.4213, 0.7803, 0.6912], ["B", 0.6473, 0.3871, 0.4749], ["B", 0.3887, 0.0381, 0.3342], ["O", 0.1892, 0.5837, 0.7525], ["O", 0.3428, 0.6341, 0.4034], ["O", 0.6997, 0.3213, 0.6876], ["B", 0.1221, 0.2999, 0.6604], ["O", 0.0235, 0.3269, 0.5189], ["O", 0.2948, 0.5495, 0.2174], ["B", 0.3403, 0.8902, 0.46], ["O", 0.0296, 0.8638, 0.3539], ["B", 0.4456, 0.5059, 0.6069], ["O", 0.4991, 0.8537, 0.3696], ["O", 0.5241, 0.0709, 0.7361], ["B", 0.7419, 0.2617, 0.6533], ["O", 0.153, 0.4009, 0.4115], ["O", 0.8359, 0.816, 0.4359], ["B", 0.8578, 0.3666, 0.8645], ["Ga", 0.8779, 0.4973, 0.6915], ["O", 0.036, 0.7268, 0.5368], ["O", 0.3786, 0.551, 0.7188], ["O", 0.1808, 0.2077, 0.3842], ["O", 0.5853, 0.5374, 0.5928], ["Ga", 0.3671, 0.2497, 0.3994], ["Ga", 0.9544, 0.3153, 0.5831], ["B", 0.0871, 0.2468, 0.2888], ["O", 0.7902, 0.2315, 0.8826], ["Ga", 0.5575, 0.7739, 0.5822], ["B", 0.3873, 0.5571, 0.5172], ["Ga", 0.4756, 0.0117, 0.8064], ["O", 0.2877, 0.8205, 0.4125], ["O", 0.148, 0.1921, 0.4962], ["Ga", 0.9496, 0.1655, 0.481], ["O", 0.2468, 0.8959, 0.7234], ["B", 0.488, 0.2548, 0.5404], ["O", 0.9508, 0.1622, 0.4109], ["B", 0.4087, 0.2767, 0.6248], ["O", 0.5787, 0.4014, 0.7535], ["O", 0.6429, 0.2687, 0.4547], ["O", 0.8766, 0.3552, 0.6371], ["O", 0.3471, 0.7564, 0.2627], ["O", 0.447, 0.2042, 0.6528], ["B", 0.5779, 0.9986, 0.3676], ["B", 0.6273, 0.5432, 0.3773], ["B", 0.8369, 0.5721, 0.4228], ["O", 0.1685, 0.634, 0.4944], ["O", 0.9135, 0.4757, 0.5449], ["O", 0.7513, 0.6405, 0.7914], ["O", 0.2055, 0.3727, 0.7715], ["B", 0.1678, 0.8464, 0.816], ["O", 0.5989, 0.9585, 0.5697], ["O", 0.3851, 0.3839, 0.6389], ["O", 0.8864, 0.366, 0.4367], ["B", 0.263, 0.3799, 0.8175], ["H", 0.8449, 0.8458, 0.2681], ["H", 0.7029, 0.7118, 0.2804], ["H", 0.4866, 0.6649, 0.3165], ["H", 0.259, 0.2447, 0.222], ["H", 0.355, 0.495, 0.876], ["H", 0.8128, 0.7829, 0.8899], ["H", 0.8493, 0.1902, 0.8816], ["H", 0.8678, 0.6783, 0.8796]]}, "structure_after_r2scan": {"lattice_angstrom": [[11.0, 0.0, 0.0], [-5.5, 9.526, 0.0], [0.0, 0.0, 26.564]], "sites_fractional": [["Mo", 0.1832, 0.7053, 0.0331], ["S", 0.8502, 0.3742, 0.9752], ["S", 0.8494, 0.372, 0.0919], ["Mo", 0.3495, 0.039, 0.0322], ["S", 0.0169, 0.7048, 0.9746], ["S", 0.017, 0.7063, 0.0921], ["Mo", 0.1824, 0.2053, 0.0319], ["S", 0.8484, 0.8728, 0.9752], ["S", 0.8494, 0.8724, 0.0917], ["Mo", 0.3492, 0.5388, 0.0324], ["S", 0.0149, 0.206, 0.9737], ["S", 0.0173, 0.206, 0.0915], ["Mo", 0.5161, 0.8722, 0.0329], ["S", 0.1823, 0.5389, 0.9738], ["S", 0.1834, 0.5386, 0.0917], ["Mo", 0.5161, 0.3719, 0.0319], ["S", 0.1822, 0.0379, 0.9733], ["S", 0.1835, 0.0399, 0.0911], ["Mo", 0.6816, 0.7049, 0.0332], ["S", 0.3493, 0.3723, 0.9731], ["S", 0.3496, 0.3718, 0.0903], ["Mo", 0.849, 0.04, 0.0331], ["S", 0.5163, 0.7058, 0.9738], ["S", 0.5149, 0.7047, 0.0917], ["Mo", 0.6825, 0.2055, 0.0328], ["S", 0.3495, 0.8715, 0.9738], ["S", 0.3497, 0.873, 0.0915], ["Mo", 0.8497, 0.5396, 0.0335], ["S", 0.5168, 0.2052, 0.9732], ["S", 0.5154, 0.2057, 0.0911], ["Mo", 0.0167, 0.8722, 0.0329], ["S", 0.6839, 0.5398, 0.974], ["S", 0.681, 0.5377, 0.0917], ["Mo", 0.0166, 0.3726, 0.033], ["S", 0.6822, 0.0387, 0.9742], ["S", 0.6823, 0.0392, 0.0918], ["O", 0.1427, 0.4032, 0.6919], ["B", 0.8388, 0.0582, 0.3818], ["B", 0.3492, 0.6251, 0.2593], ["B", 0.6989, 0.0287, 0.6131], ["B", 0.2728, 0.5033, 0.4328], ["B", 0.2304, 0.4654, 0.7366], ["O", 0.6021, 0.9504, 0.822], ["B", 0.1802, 0.094, 0.4742], ["O", 0.7197, 0.9711, 0.7437], ["Ga", 0.5022, 0.221, 0.722], ["O", 0.4227, 0.5876, 0.2911], ["O", 0.7167, 0.0628, 0.3833], ["Ga", 0.7842, 0.8829, 0.7004], ["Ga", 0.7289, 0.4558, 0.8006], ["O", 0.8391, 0.1003, 0.5915], ["Ga", 0.21, 0.2601, 0.5633], ["O", 0.9803, 0.6337, 0.4286], ["Ga", 0.9005, 0.8216, 0.8065], ["O", 0.7789, 0.4343, 0.8623], ["O", 0.052, 0.6594, 0.6791], ["O", 0.3149, 0.136, 0.4606], ["O", 0.8956, 0.7599, 0.8765], ["O", 0.7701, 0.5605, 0.3822], ["O", 0.3043, 0.4939, 0.8472], ["B", 0.929, 0.9061, 0.4677], ["Ga", 0.5817, 0.0521, 0.5191], ["B", 0.0708, 0.0471, 0.6486], ["O", 0.1076, 0.1281, 0.2859], ["O", 0.0489, 0.2742, 0.3375], ["O", 0.1156, 0.3192, 0.6104], ["O", 0.3742, 0.2342, 0.5742], ["B", 0.2765, 0.7831, 0.2995], ["O", 0.801, 0.915, 0.8202], ["O", 0.6268, 0.6513, 0.3662], ["O", 0.6101, 0.7051, 0.7042], ["O", 0.3238, 0.1058, 0.3516], ["O", 0.4445, 0.6232, 0.6332], ["Ga", 0.8952, 0.959, 0.578], ["O", 0.799, 0.6106, 0.6853], ["O", 0.2953, 0.8587, 0.8235], ["Ga", 0.8206, 0.7896, 0.3681], ["B", 0.0926, 0.267, 0.3867], ["B", 0.3754, 0.761, 0.3982], ["O", 0.4774, 0.9539, 0.4663], ["O", 0.5194, 0.4084, 0.3958], ["O", 0.7321, 0.769, 0.577], ["B", 0.7077, 0.9444, 0.7985], ["O", 0.1414, 0.9728, 0.6705], ["Ga", 0.0452, 0.5403, 0.8009], ["Ga", 0.1219, 0.0466, 0.3428], ["O", 0.7588, 0.1462, 0.4865], ["O", 0.2481, 0.866, 0.5016], ["O", 0.9193, 0.8591, 0.7369], ["Ga", 0.2294, 0.7215, 0.7122], ["O", 0.542, 0.3608, 0.5101], ["O", 0.6702, 0.9139, 0.6477], ["O", 0.0918, 0.071, 0.5935], ["O", 0.1714, 0.6881, 0.3293], ["B", 0.919, 0.5926, 0.5563], ["B", 0.2289, 0.397, 0.2255], ["O", 0.4574, 0.1588, 0.8246], ["O", 0.9911, 0.4213, 0.8533], ["O", 0.5401, 0.1671, 0.5532], ["O", 0.1079, 0.3299, 0.2534], ["O", 0.2941, 0.3305, 0.206], ["B", 0.2345, 0.0017, 0.7113], ["O", 0.3174, 0.9249, 0.3045], ["Ga", 0.9777, 0.782, 0.6864], ["O", 0.7571, 0.511, 0.4694], ["O", 0.8173, 0.6036, 0.581], ["B", 0.7632, 0.2552, 0.4579], ["O", 0.2516, 0.2562, 0.8414], ["O", 0.072, 0.9627, 0.4607], ["O", 0.9181, 0.92, 0.6474], ["Ga", 0.5718, 0.961, 0.703], ["O", 0.3543, 0.46, 0.5616], ["O", 0.8767, 0.4573, 0.7618], ["O", 0.6627, 0.1164, 0.6439], ["O", 0.8859, 0.9701, 0.5063], ["Ga", 0.2816, 0.1285, 0.8117], ["O", 0.8641, 0.9737, 0.3528], ["O", 0.5176, 0.0704, 0.3573], ["O", 0.1253, 0.9434, 0.818], ["O", 0.2969, 0.1257, 0.738], ["O", 0.0902, 0.163, 0.6776], ["B", 0.7114, 0.6333, 0.5849], ["B", 0.4569, 0.656, 0.6915], ["O", 0.05, 0.7103, 0.8066], ["Ga", 0.0073, 0.4617, 0.4884], ["O", 0.8072, 0.7469, 0.2901], ["O", 0.3282, 0.4846, 0.476], ["B", 0.1465, 0.7311, 0.5131], ["Ga", 0.0979, 0.7434, 0.3791], ["O", 0.4697, 0.69, 0.5268], ["Ga", 0.6517, 0.5777, 0.7312], ["O", 0.4199, 0.7737, 0.695], ["B", 0.6452, 0.3798, 0.4771], ["B", 0.388, 0.0308, 0.3374], ["O", 0.1867, 0.5756, 0.7553], ["O", 0.3373, 0.6279, 0.4069], ["O", 0.6939, 0.3169, 0.6889], ["B", 0.1217, 0.2951, 0.6631], ["O", 0.0209, 0.3172, 0.5219], ["O", 0.2864, 0.5401, 0.219], ["B", 0.3386, 0.8848, 0.4636], ["O", 0.0289, 0.8577, 0.3575], ["B", 0.4425, 0.4984, 0.6104], ["O", 0.4975, 0.8473, 0.3738], ["O", 0.527, 0.0696, 0.7405], ["B", 0.7383, 0.2553, 0.6564], ["O", 0.1503, 0.3937, 0.4158], ["O", 0.8326, 0.8082, 0.4388], ["B", 0.8512, 0.36, 0.864], ["Ga", 0.8749, 0.4914, 0.694], ["O", 0.0339, 0.7165, 0.5406], ["O", 0.3773, 0.544, 0.7224], ["O", 0.1809, 0.2018, 0.3881], ["O", 0.5826, 0.529, 0.5969], ["Ga", 0.3661, 0.242, 0.4034], ["Ga", 0.9516, 0.3082, 0.5864], ["B", 0.0872, 0.2406, 0.2927], ["O", 0.7725, 0.2192, 0.8745], ["Ga", 0.5568, 0.7681, 0.5866], ["B", 0.3878, 0.552, 0.5204], ["Ga", 0.4745, 0.007, 0.8107], ["O", 0.286, 0.8159, 0.4159], ["O", 0.1452, 0.1835, 0.4993], ["Ga", 0.9457, 0.1556, 0.4847], ["O", 0.2524, 0.8935, 0.7241], ["B", 0.4863, 0.2489, 0.543], ["O", 0.9499, 0.1537, 0.4147], ["B", 0.4045, 0.2677, 0.6275], ["O", 0.5731, 0.3936, 0.7555], ["O", 0.6403, 0.2607, 0.4572], ["O", 0.8745, 0.3476, 0.6409], ["O", 0.3445, 0.7473, 0.2655], ["O", 0.4401, 0.1928, 0.6553], ["B", 0.5767, 0.9921, 0.3716], ["B", 0.6269, 0.535, 0.3812], ["B", 0.8376, 0.5656, 0.4264], ["O", 0.1667, 0.6246, 0.4975], ["O", 0.9114, 0.465, 0.5482], ["O", 0.7466, 0.6328, 0.7926], ["O", 0.2, 0.3634, 0.7737], ["B", 0.1653, 0.8396, 0.8169], ["O", 0.5952, 0.9521, 0.5727], ["O", 0.3809, 0.3749, 0.6417], ["O", 0.8838, 0.3594, 0.4397], ["B", 0.2526, 0.3701, 0.8207], ["H", 0.8508, 0.8303, 0.2694], ["H", 0.7081, 0.6965, 0.2818], ["H", 0.4661, 0.6423, 0.3211], ["H", 0.2444, 0.2323, 0.2151], ["H", 0.3367, 0.4856, 0.88], ["H", 0.8429, 0.7871, 0.8988], ["H", 0.8265, 0.1723, 0.8721], ["H", 0.8583, 0.6589, 0.8795]]}, "definitions": "The barrier for holes is the channel's valence edge less the insulator's, and that for electrons is the insulator's conduction edge less the channel's. By our own rule, the glass's valence edge passes over one filled level for every 20 anions, which in oxides usually puts it 0.2 to 0.7 eV under the highest, and with nitrogen can put it further. Its conduction edge passes over up to as many empty levels that are spread over fewer than ten atoms.", "run_times": ["r²SCAN and HSE06 on the channel in our DFT code, 2 runs (3 to 12 atoms): 8 to 30 s each on 16 vCPUs (AMD EPYC, Intel Xeon).", "melt, quench and vibrations of the glass with PET-MAD, 6 runs (125 atoms): 2,158 to 3,386 s each on 4 vCPUs (AMD EPYC).", "r²SCAN relaxation of the glass in our DFT code, 6 runs (125 atoms): 205 to 811 s each on 16 vCPUs (AMD EPYC, Intel Xeon).", "levels of the glass in our DFT code, once with HSE06 and twice with dielectric-dependent PBE0, 6 runs (125 atoms): 286 to 542 s each on 16 vCPUs (AMD EPYC).", "melt and quench of the film with PET-MAD, 16 runs (157 atoms): 2,192 to 3,874 s each on 4 vCPUs (AMD EPYC).", "relaxation of the sheet on the film with PET-MAD and D3, 16 runs (193 atoms): 557 to 1,065 s each on 4 vCPUs (AMD EPYC).", "r²SCAN+rVV10 relaxation of the stack in our DFT code, 16 runs (193 atoms): 68 to 177 s each on 16 vCPUs (AMD EPYC, Intel Xeon)."]}